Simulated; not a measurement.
{"formula": "NbCuZn", "space_group": "P2_1/m", "property": "relaxed structure and formation energy", "method": {"name": "r²SCAN", "program": "dft", "known_error": "On alloys and other crystals with few anions or none in our tests, it missed measured formation enthalpies by 0.05 eV per atom and volumes by 1.5% on average. Its competing phases and elements may have used any of our builds. Put on one zero, their energies agreed within 0.13 meV per atom in nine of ten, but about one magnetic run in fifty ended in another state."}, "notes": ["The hull is built from a list of measured and predicted phases of these elements, in the same method. Most of those were relaxed by a learned potential and then loosely by DFT, which in a few left the potential's cell as it was.", "In our tests the cohesive energies of 22 transition metals missed by 0.4 eV per atom on average, and a compound carries its elements' errors in proportion.", "The states at the Fermi level are averaged over about 0.1 eV.", "The formation energy is relative to bcc Nb, fcc Cu and hcp Zn.", "Our list of phases has no other structure of this formula, so none was compared."], "structure": {"cell": {"a": 2.707, "b": 4.34, "c": 7.424, "beta": 95}, "sites": [["Nb", "2e", 0.1834, 0.25, 0.109], ["Cu", "2e", 0.7434, 0.25, 0.4459], ["Zn", "2e", 0.3123, 0.25, 0.7372]], "relaxed_in": "r²SCAN", "before_relaxation": {"source": "a calculated one from the Alexandria database", "space_group": "P2_1/m", "cell": {"a": 2.722, "b": 4.378, "c": 7.55, "beta": 94.32}, "sites": [["Nb", "2e", 0.1864, 0.25, 0.1066], ["Cu", "2e", 0.7417, 0.25, 0.4426], ["Zn", "2e", 0.3052, 0.25, 0.7367]]}}, "values": {"formation_energy_eV_per_atom": -0.022, "energy_above_hull_meV_per_atom": 108, "cohesive_energy_eV_per_atom": 3.95, "band_gap_eV": 0.0, "states_at_fermi_level_per_eV_per_atom": 0.52, "unenhanced_sommerfeld_coefficient_mJ_per_K2_per_mol_of_atoms": 1.22, "density_g_per_cm3": 8.48, "volume_Å3_per_atom": 14.48, "magnetic_order": "none", "dimensions_of_bonding": 3, "is_polar": false, "nearest_neighbours_Å": {"Cu–Zn": 2.54, "Nb–Nb": 2.71}, "neighbours": {"Nb": "6 Nb (2 at 2.71, 2 at 2.83 and 2 at 3.28 Å), 5 Zn (2 at 2.76, 1 at 2.81 and 2 at 2.84 Å) and 2 Cu at 2.81 and 2.86 Å", "Cu": "4 Zn (1 at 2.54, 1 at 2.55 and 2 at 2.56 Å), 6 Cu (2 at 2.66, 2 at 2.70 and 2 at 2.71 Å) and 2 Nb at 2.81 and 2.86 Å [anticuboctahedron]", "Zn": "4 Cu (1 at 2.54, 1 at 2.55 and 2 at 2.56 Å), 2 Zn at 2.71 Å and 5 Nb (2 at 2.76, 1 at 2.81 and 2 at 2.84 Å)"}, "lowest_mixture_of_other_formulas": [{"formula": "Nb6Zn7", "space_group": "R-3m", "share_of_atoms": 0.619, "formation_energy_eV_per_atom": -0.204, "structure_is_from": "the Materials Project"}, {"formula": "Cu", "share_of_atoms": 0.238}, {"formula": "NbCu2", "space_group": "P6/mmm", "share_of_atoms": 0.143, "formation_energy_eV_per_atom": -0.02, "structure_is_by_analogy": true}], "energy_above_that_mixture_meV_per_atom": 108}, "notes_on_the_results": {"notes": ["DFT reaches this structure both by itself and after a learned potential has taken the relaxation's first steps. No distortion of lower symmetry was looked for, except any that an order of spins or orbitals brings, so the crystal may be unstable against one.", "No lower state came from starting with parallel or opposed spins."]}, "run_times": {"relaxation_and_ground_state": ["The learned potential PET-MAD, first guess at the structure, which DFT may not use (6 atoms): 11 s on 4 vCPUs (Intel Xeon).", "r²SCAN single point, 10 runs (6 atoms): from 12 s (384 k-points, light settings) to 31 s (352 k-points, spin-polarised, light settings) on 4 vCPUs (Intel Xeon), summing to 3.5 min.", "r²SCAN single point, 4 runs (12 atoms, spin-polarised, light settings): from 6 s to 20 s (both of those: 176 k-points) on 16 vCPUs, summing to 61 s.", "r²SCAN relaxation, 2 runs (6 atoms): 8 s (440 k-points, 5 steps) and 26 s (432 k-points, 11 steps) on 16 vCPUs (Intel Xeon).", "r²SCAN relaxation (6 atoms, 144 k-points, 6 steps): 20 s on 4 vCPUs (Intel Xeon).", "r²SCAN single point with band energies (6 atoms, 528 k-points, bands at 706 k-points): 11 s on 16 vCPUs (Intel Xeon).", "Together these used 44 vCPU-minutes."]}}